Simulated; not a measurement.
{"material": "amorphous Si₀.₈Nb₀.₂O₂.₁ on 4H-SiC", "family": "amorphous insulators on GaN and silicon carbide", "design": {"channel": "4H-SiC", "host": "Si", "guest": "Nb", "share": 0.2, "nitrogen": 0}, "what": "one periodic stack of amorphous Si₀.₈Nb₀.₂O₂.₁ and 4H-SiC(0001), with two interfaces", "formula": "Nb6C120H24O75Si144", "method": "Quenched from the melt with the learned potential PET-MAD, and partly relaxed in r²SCAN with the channel's inner planes held. The barriers use this stack's line-up, HSE06 edges for the channel, and dielectric-dependent PBE0 edges for the vibrating glass. The channel is two mirrored halves, whose backs are capped with hydrogen and face each other across a gap.", "check_against_measurements": {"summary": "Barriers for holes were compared with 18 photoemission values from three groups, mostly of simple oxides on GaN. A change of insulator within one group's values was 0.63 eV off, against 1.03 eV for predicting no change, but among the metal oxides alone it was hardly better than predicting no change. Barriers for electrons failed the same check (1.6 eV off, no better than no change), and oxynitrides, the interface's own dipole and the other properties are unchecked.", "properties": {"barrier for holes": {"bar": "missed, with an error in a change of 0.63 eV, where 0.5 was allowed and predicting no change gives 1.03", "least_change_taken_as_resolved": "0.65 eV"}}, "failed": {"barrier for electrons": "an error in a change of 1.63 eV, against a bar of 0.50 and 1.60 for predicting no change"}}, "known_limit": "Against 12 measured cases on GaN and SiC, ten of this method's conduction edges were within about 0.8 eV, as often high as low. MgO's was about 3 eV too low, and that of an oxide of Al and Ti 1.5 eV too high. So a change in the barrier for electrons between insulators was no better than predicting none.", "caveats": ["By our own rule, a cell is partly crystallised if its cations' strongest Bragg peak is over half a perfect crystal's. Glassy ones have 0.15 to 0.4 of it, and some lie between.", "The hybrid's gaps of these glasses can miss those of real films by about 2 eV either way. Silica's is 9.9 eV against a measured 8.9 (Afanas'ev and Stesmans, 2000), and MgO's barriers on GaN are 2.3 eV for holes and 0.1 for electrons, against a measured 1.2 and 2.8 (Supardan and colleagues, 2019)."], "against_photoemission": "This very pair wasn't compared. In the check's SiO₂ on 4H-SiC, the insulator's conduction edge over the channel's valence edge is 0.13 eV above one group's measured value, and the barrier for holes is 0.88 eV above one group's measured value. This design may miss by another amount.", "quench_ps": 13.8, "partly_crystallised": false, "strongest_bragg_peak_of_the_cations": 0.21, "barriers_ev": {"electrons": 1.236, "holes": 3.156}, "r2scan_gap_at_one_k_point_ev": 2.649, "largest_force_left_ev_angstrom": 0.094, "structure_from_learned_potential": {"lattice_angstrom": [[9.228, 5.328, 0.0], [-9.228, 5.328, 0.0], [0.0, 0.0, 43.828]], "sites_fractional": [["Si", 0.9972, 0.4949, 0.6254], ["Si", 0.16, 0.8295, 0.6252], ["Si", 0.0001, 0.0022, 0.6237], ["Si", 0.1553, 0.3287, 0.6265], ["Si", 0.3321, 0.671, 0.6278], ["Si", 0.3305, 0.1652, 0.6247], ["Si", 0.4997, 0.4995, 0.6286], ["Si", 0.6672, 0.8356, 0.6257], ["Si", 0.4944, 0.9986, 0.6232], ["Si", 0.6582, 0.3268, 0.6241], ["Si", 0.8335, 0.6698, 0.6252], ["Si", 0.8234, 0.1596, 0.6246], ["C", 0.1641, 0.6643, 0.6117], ["C", 0.3263, 0.9965, 0.6102], ["C", 0.1665, 0.1696, 0.6111], ["C", 0.3298, 0.4995, 0.6147], ["C", 0.4983, 0.8323, 0.6115], ["C", 0.4957, 0.3347, 0.6108], ["C", 0.6637, 0.6659, 0.6125], ["C", 0.8317, 0.9988, 0.6101], ["C", 0.6622, 0.1639, 0.6093], ["C", 0.83, 0.4982, 0.6125], ["C", 0.9981, 0.8339, 0.61], ["C", 0.9921, 0.3281, 0.6105], ["Si", 0.1667, 0.6663, 0.5682], ["Si", 0.3317, 0.9992, 0.5675], ["Si", 0.1671, 0.1677, 0.5678], ["Si", 0.3329, 0.5, 0.5693], ["Si", 0.4995, 0.8328, 0.568], ["Si", 0.4991, 0.3341, 0.5679], ["Si", 0.6658, 0.6662, 0.5685], ["Si", 0.8329, 0.9997, 0.5674], ["Si", 0.6662, 0.1663, 0.5671], ["Si", 0.8329, 0.4996, 0.5683], ["Si", 0.9998, 0.8335, 0.5674], ["Si", 0.9985, 0.3322, 0.5677], ["C", 0.1667, 0.5, 0.5536], ["C", 0.3333, 0.8333, 0.5536], ["C", 0.1667, 1.0, 0.5536], ["C", 0.3333, 0.3333, 0.5536], ["C", 0.5, 0.6667, 0.5536], ["C", 0.5, 0.1667, 0.5536], ["C", 0.6667, 0.5, 0.5536], ["C", 0.8333, 0.8333, 0.5536], ["C", 0.6667, 1.0, 0.5536], ["C", 0.8333, 0.3333, 0.5536], ["C", 0.0, 0.6667, 0.5536], ["C", 0.0, 0.1667, 0.5536], ["Si", 0.1667, 0.5, 0.5104], ["Si", 0.3333, 0.8333, 0.5104], ["Si", 0.1667, 1.0, 0.5104], ["Si", 0.3333, 0.3333, 0.5104], ["Si", 0.5, 0.6667, 0.5104], ["Si", 0.5, 0.1667, 0.5104], ["Si", 0.6667, 0.5, 0.5104], ["Si", 0.8333, 0.8333, 0.5104], ["Si", 0.6667, 1.0, 0.5104], ["Si", 0.8333, 0.3333, 0.5104], ["Si", 0.0, 0.6667, 0.5104], ["Si", 0.0, 0.1667, 0.5104], ["C", 0.1667, 0.6667, 0.496], ["C", 0.3333, 0.0, 0.496], ["C", 0.1667, 0.1667, 0.496], ["C", 0.3333, 0.5, 0.496], ["C", 0.5, 0.8333, 0.496], ["C", 0.5, 0.3333, 0.496], ["C", 0.6667, 0.6667, 0.496], ["C", 0.8333, 0.0, 0.496], ["C", 0.6667, 0.1667, 0.496], ["C", 0.8333, 0.5, 0.496], ["C", 0.0, 0.8333, 0.496], ["C", 0.0, 0.3333, 0.496], ["Si", 0.1667, 0.6667, 0.4529], ["Si", 0.3333, 0.0, 0.4529], ["Si", 0.1667, 0.1667, 0.4529], ["Si", 0.3333, 0.5, 0.4529], ["Si", 0.5, 0.8333, 0.4529], ["Si", 0.5, 0.3333, 0.4529], ["Si", 0.6667, 0.6667, 0.4529], ["Si", 0.8333, 0.0, 0.4529], ["Si", 0.6667, 0.1667, 0.4529], ["Si", 0.8333, 0.5, 0.4529], ["Si", 0.0, 0.8333, 0.4529], ["Si", 0.0, 0.3333, 0.4529], ["C", 1.0, 0.5, 0.4387], ["C", 0.1667, 0.8333, 0.4387], ["C", 0.0, 0.0, 0.4387], ["C", 0.1667, 0.3333, 0.4387], ["C", 0.3333, 0.6667, 0.4387], ["C", 0.3333, 0.1667, 0.4387], ["C", 0.5, 0.5, 0.4387], ["C", 0.6667, 0.8333, 0.4387], ["C", 0.5, 1.0, 0.4387], ["C", 0.6667, 0.3333, 0.4387], ["C", 0.8333, 0.6667, 0.4387], ["C", 0.8333, 0.1667, 0.4387], ["Si", 1.0, 0.5, 0.3955], ["Si", 0.1667, 0.8333, 0.3955], ["Si", 0.0, 0.0, 0.3955], ["Si", 0.1667, 0.3333, 0.3955], ["Si", 0.3333, 0.6667, 0.3955], ["Si", 0.3333, 0.1667, 0.3955], ["Si", 0.5, 0.5, 0.3955], ["Si", 0.6667, 0.8333, 0.3955], ["Si", 0.5, 1.0, 0.3955], ["Si", 0.6667, 0.3333, 0.3955], ["Si", 0.8333, 0.6667, 0.3955], ["Si", 0.8333, 0.1667, 0.3955], ["C", 0.1667, 0.6667, 0.3811], ["C", 0.3333, 0.0, 0.3811], ["C", 0.1667, 0.1667, 0.3811], ["C", 0.3333, 0.5, 0.3811], ["C", 0.5, 0.8333, 0.3811], ["C", 0.5, 0.3333, 0.3811], ["C", 0.6667, 0.6667, 0.3811], ["C", 0.8333, 0.0, 0.3811], ["C", 0.6667, 0.1667, 0.3811], ["C", 0.8333, 0.5, 0.3811], ["C", 0.0, 0.8333, 0.3811], ["C", 0.0, 0.3333, 0.3811], ["H", 0.1667, 0.6667, 0.3567], ["H", 0.3333, 0.0, 0.3567], ["H", 0.1667, 0.1667, 0.3567], ["H", 0.3333, 0.5, 0.3567], ["H", 0.5, 0.8333, 0.3567], ["H", 0.5, 0.3333, 0.3567], ["H", 0.6667, 0.6667, 0.3567], ["H", 0.8333, 0.0, 0.3567], ["H", 0.6667, 0.1667, 0.3567], ["H", 0.8333, 0.5, 0.3567], ["H", 0.0, 0.8333, 0.3567], ["H", 0.0, 0.3333, 0.3567], ["Si", 0.0071, 0.5047, 0.9985], ["Si", 0.1651, 0.8375, 0.9997], ["Si", 0.9998, 0.0015, 0.0031], ["Si", 0.1722, 0.3365, 0.9984], ["Si", 0.3333, 0.6663, 0.9999], ["Si", 0.3357, 0.1765, 0.9996], ["Si", 0.5084, 0.5044, 0.0005], ["Si", 0.6692, 0.8363, 0.0013], ["Si", 0.4969, 0.9985, 0.9975], ["Si", 0.6704, 0.3356, 0.0005], ["Si", 0.8354, 0.6667, 0.0015], ["Si", 0.8377, 0.1628, 0.9981], ["C", 0.1694, 0.6717, 0.0142], ["C", 0.3344, 0.0054, 0.0127], ["C", 0.168, 0.1698, 0.0147], ["C", 0.3379, 0.5012, 0.0137], ["C", 0.4999, 0.8348, 0.0135], ["C", 0.5038, 0.3361, 0.015], ["C", 0.67, 0.6702, 0.0153], ["C", 0.8341, 0.0014, 0.0162], ["C", 0.6685, 0.1651, 0.0116], ["C", 0.8383, 0.5005, 0.0147], ["C", 0.9999, 0.8341, 0.0152], ["C", 0.0029, 0.3341, 0.0122], ["Si", 0.1669, 0.6676, 0.0572], ["Si", 0.3338, 0.0011, 0.0567], ["Si", 0.1672, 0.1679, 0.0576], ["Si", 0.334, 0.5, 0.0571], ["Si", 0.4996, 0.8338, 0.057], ["Si", 0.5004, 0.3337, 0.0577], ["Si", 0.667, 0.6672, 0.0579], ["Si", 0.8333, 0.0005, 0.0583], ["Si", 0.667, 0.166, 0.0564], ["Si", 0.8345, 0.4999, 0.0575], ["Si", 0.9998, 0.833, 0.058], ["Si", 0.0004, 0.3333, 0.0564], ["C", 0.1667, 0.5, 0.0717], ["C", 0.3333, 0.8333, 0.0717], ["C", 0.1667, 1.0, 0.0717], ["C", 0.3333, 0.3333, 0.0717], ["C", 0.5, 0.6667, 0.0717], ["C", 0.5, 0.1667, 0.0717], ["C", 0.6667, 0.5, 0.0717], ["C", 0.8333, 0.8333, 0.0717], ["C", 0.6667, 1.0, 0.0717], ["C", 0.8333, 0.3333, 0.0717], ["C", 0.0, 0.6667, 0.0717], ["C", 0.0, 0.1667, 0.0717], ["Si", 0.1667, 0.5, 0.1149], ["Si", 0.3333, 0.8333, 0.1149], ["Si", 0.1667, 1.0, 0.1149], ["Si", 0.3333, 0.3333, 0.1149], ["Si", 0.5, 0.6667, 0.1149], ["Si", 0.5, 0.1667, 0.1149], ["Si", 0.6667, 0.5, 0.1149], ["Si", 0.8333, 0.8333, 0.1149], ["Si", 0.6667, 1.0, 0.1149], ["Si", 0.8333, 0.3333, 0.1149], ["Si", 0.0, 0.6667, 0.1149], ["Si", 0.0, 0.1667, 0.1149], ["C", 0.1667, 0.6667, 0.1293], ["C", 0.3333, 0.0, 0.1293], ["C", 0.1667, 0.1667, 0.1293], ["C", 0.3333, 0.5, 0.1293], ["C", 0.5, 0.8333, 0.1293], ["C", 0.5, 0.3333, 0.1293], ["C", 0.6667, 0.6667, 0.1293], ["C", 0.8333, 0.0, 0.1293], ["C", 0.6667, 0.1667, 0.1293], ["C", 0.8333, 0.5, 0.1293], ["C", 0.0, 0.8333, 0.1293], ["C", 0.0, 0.3333, 0.1293], ["Si", 0.1667, 0.6667, 0.1724], ["Si", 0.3333, 0.0, 0.1724], ["Si", 0.1667, 0.1667, 0.1724], ["Si", 0.3333, 0.5, 0.1724], ["Si", 0.5, 0.8333, 0.1724], ["Si", 0.5, 0.3333, 0.1724], ["Si", 0.6667, 0.6667, 0.1724], ["Si", 0.8333, 0.0, 0.1724], ["Si", 0.6667, 0.1667, 0.1724], ["Si", 0.8333, 0.5, 0.1724], ["Si", 0.0, 0.8333, 0.1724], ["Si", 0.0, 0.3333, 0.1724], ["C", 1.0, 0.5, 0.1866], ["C", 0.1667, 0.8333, 0.1866], ["C", 0.0, 0.0, 0.1866], ["C", 0.1667, 0.3333, 0.1866], ["C", 0.3333, 0.6667, 0.1866], ["C", 0.3333, 0.1667, 0.1866], ["C", 0.5, 0.5, 0.1866], ["C", 0.6667, 0.8333, 0.1866], ["C", 0.5, 1.0, 0.1866], ["C", 0.6667, 0.3333, 0.1866], ["C", 0.8333, 0.6667, 0.1866], ["C", 0.8333, 0.1667, 0.1866], ["Si", 1.0, 0.5, 0.2298], ["Si", 0.1667, 0.8333, 0.2298], ["Si", 0.0, 0.0, 0.2298], ["Si", 0.1667, 0.3333, 0.2298], ["Si", 0.3333, 0.6667, 0.2298], ["Si", 0.3333, 0.1667, 0.2298], ["Si", 0.5, 0.5, 0.2298], ["Si", 0.6667, 0.8333, 0.2298], ["Si", 0.5, 1.0, 0.2298], ["Si", 0.6667, 0.3333, 0.2298], ["Si", 0.8333, 0.6667, 0.2298], ["Si", 0.8333, 0.1667, 0.2298], ["C", 0.1667, 0.6667, 0.2442], ["C", 0.3333, 0.0, 0.2442], ["C", 0.1667, 0.1667, 0.2442], ["C", 0.3333, 0.5, 0.2442], ["C", 0.5, 0.8333, 0.2442], ["C", 0.5, 0.3333, 0.2442], ["C", 0.6667, 0.6667, 0.2442], ["C", 0.8333, 0.0, 0.2442], ["C", 0.6667, 0.1667, 0.2442], ["C", 0.8333, 0.5, 0.2442], ["C", 0.0, 0.8333, 0.2442], ["C", 0.0, 0.3333, 0.2442], ["H", 0.1667, 0.6667, 0.2686], ["H", 0.3333, 0.0, 0.2686], ["H", 0.1667, 0.1667, 0.2686], ["H", 0.3333, 0.5, 0.2686], ["H", 0.5, 0.8333, 0.2686], ["H", 0.5, 0.3333, 0.2686], ["H", 0.6667, 0.6667, 0.2686], ["H", 0.8333, 0.0, 0.2686], ["H", 0.6667, 0.1667, 0.2686], ["H", 0.8333, 0.5, 0.2686], ["H", 0.0, 0.8333, 0.2686], ["H", 0.0, 0.3333, 0.2686], ["O", 0.3868, 0.3977, 0.9134], ["O", 0.4218, 0.4256, 0.8508], ["O", 0.7994, 0.1364, 0.6619], ["O", 0.8651, 0.8653, 0.9242], ["O", 0.1609, 0.1591, 0.7119], ["O", 0.1743, 0.9628, 0.859], ["O", 0.331, 0.2044, 0.9628], ["O", 0.3018, 0.7478, 0.7269], ["O", 0.1429, 0.1414, 0.919], ["O", 0.3095, 0.794, 0.9164], ["O", 0.1543, 0.8118, 0.7661], ["Si", 0.5586, 0.056, 0.7319], ["O", 0.7292, 0.3689, 0.7082], ["O", 0.7058, 0.5015, 0.9133], ["O", 0.3439, 0.1577, 0.6622], ["Si", 0.2496, 0.281, 0.7372], ["Si", 0.3159, 0.0033, 0.8393], ["O", 0.1717, 0.2582, 0.8186], ["Si", 0.271, 0.2806, 0.9374], ["O", 0.4514, 0.9668, 0.7593], ["O", 0.9577, 0.6309, 0.7087], ["Si", 0.7095, 0.0554, 0.8204], ["O", 0.6073, 0.9703, 0.7083], ["O", 0.4537, 0.1596, 0.8477], ["Si", 0.0591, 0.3985, 0.6858], ["Si", 0.6014, 0.2622, 0.8281], ["O", 0.9398, 0.314, 0.7121], ["Si", 0.779, 0.8526, 0.8924], ["O", 0.5898, 0.8873, 0.8147], ["Nb", 0.8312, 0.4734, 0.8865], ["Si", 0.996, 0.7568, 0.6844], ["O", 0.2709, 0.0174, 0.8045], ["Si", 0.4177, 0.7827, 0.8231], ["O", 0.7099, 0.1733, 0.7479], ["O", 0.0303, 0.5162, 0.9618], ["Si", 0.4849, 0.151, 0.6753], ["O", 0.9865, 0.9983, 0.9657], ["Si", 0.0039, 0.8214, 0.8578], ["Si", 0.681, 0.5039, 0.9496], ["O", 0.4796, 0.1259, 0.7115], ["Si", 0.0189, 0.0281, 0.6971], ["O", 0.202, 0.4981, 0.7055], ["O", 0.8531, 0.6907, 0.6622], ["Nb", 0.183, 0.6032, 0.929], ["O", 0.3197, 0.652, 0.9632], ["O", 0.2492, 0.5208, 0.9006], ["Si", 0.7166, 0.1107, 0.8917], ["Nb", 0.1143, 0.9512, 0.9292], ["O", 0.4877, 0.6638, 0.7095], ["O", 0.5146, 0.5042, 0.6664], ["Si", 0.112, 0.8962, 0.7915], ["O", 0.6711, 0.3561, 0.9633], ["O", 0.6813, 0.5812, 0.7193], ["O", 0.8212, 0.6464, 0.9643], ["O", 0.7391, 0.0769, 0.8569], ["O", 0.4811, 0.9877, 0.9602], ["O", 0.6232, 0.2921, 0.6601], ["Si", 0.7996, 0.5282, 0.7235], ["O", 0.3988, 0.6608, 0.848], ["O", 0.775, 0.0036, 0.9084], ["O", 0.1131, 0.2935, 0.7542], ["O", 0.3971, 0.3962, 0.7208], ["O", 0.3385, 0.695, 0.6651], ["O", 0.6502, 0.1615, 0.8101], ["O", 0.1914, 0.3428, 0.9607], ["Si", 0.4169, 0.9634, 0.9254], ["O", 0.434, 0.5271, 0.7891], ["O", 0.8617, 0.1052, 0.8024], ["O", 0.8018, 0.2777, 0.9002], ["O", 0.1449, 0.8452, 0.9627], ["Nb", 0.0502, 0.162, 0.7874], ["O", 0.6865, 0.8525, 0.9642], ["O", 0.3168, 0.034, 0.9198], ["O", 0.9023, 0.6421, 0.863], ["Nb", 0.3913, 0.3662, 0.8055], ["Si", 0.7362, 0.9956, 0.6853], ["O", 0.3276, 0.729, 0.7908], ["O", 0.5647, 0.3549, 0.8042], ["O", 0.0128, 0.0165, 0.6603], ["O", 0.8699, 0.0216, 0.7072], ["O", 0.54, 0.5097, 0.9633], ["Si", 0.8323, 0.9785, 0.9469], ["O", 0.0357, 0.9843, 0.7768], ["O", 0.4857, 0.0109, 0.66], ["O", 0.0047, 0.4824, 0.6627], ["Si", 0.8178, 0.3251, 0.7321], ["O", 0.0454, 0.8213, 0.8996], ["O", 0.8838, 0.8793, 0.8638], ["Si", 0.3374, 0.6598, 0.7015], ["O", 0.0155, 0.5513, 0.9041], ["O", 0.0156, 0.8827, 0.7074], ["Nb", 0.424, 0.5465, 0.8803], ["O", 0.1385, 0.8134, 0.6627], ["O", 0.3615, 0.8798, 0.841], ["Si", 0.5247, 0.5359, 0.7034], ["O", 0.5495, 0.0309, 0.9017], ["O", 0.8529, 0.4675, 0.7538], ["O", 0.8431, 0.1305, 0.9612], ["O", 0.7248, 0.3653, 0.8516], ["O", 0.0078, 0.8034, 0.8192], ["O", 0.6168, 0.7143, 0.89], ["Si", 0.3048, 0.8087, 0.7611], ["O", 0.6788, 0.8545, 0.663], ["O", 0.1166, 0.3134, 0.6633], ["O", 0.2963, 0.2356, 0.769]]}, "structure_after_r2scan": {"lattice_angstrom": [[9.228, 5.328, 0.0], [-9.228, 5.328, 0.0], [0.0, 0.0, 43.828]], "sites_fractional": [["Si", 0.9981, 0.4951, 0.6256], ["Si", 0.1606, 0.8296, 0.625], ["Si", 0.0005, 0.0023, 0.6238], ["Si", 0.1566, 0.3291, 0.6262], ["Si", 0.3328, 0.6709, 0.6276], ["Si", 0.3304, 0.1649, 0.6247], ["Si", 0.4999, 0.499, 0.6284], ["Si", 0.6673, 0.8358, 0.6255], ["Si", 0.4945, 0.9986, 0.6232], ["Si", 0.6581, 0.3268, 0.6242], ["Si", 0.8341, 0.6703, 0.6254], ["Si", 0.824, 0.1597, 0.6246], ["C", 0.1647, 0.6644, 0.6117], ["C", 0.3266, 0.9964, 0.6101], ["C", 0.1667, 0.1694, 0.6111], ["C", 0.3305, 0.4996, 0.6146], ["C", 0.4986, 0.8326, 0.6114], ["C", 0.4958, 0.3346, 0.6107], ["C", 0.6641, 0.666, 0.6126], ["C", 0.8323, 0.9989, 0.6102], ["C", 0.6628, 0.1642, 0.6094], ["C", 0.8304, 0.4984, 0.6129], ["C", 0.9984, 0.8343, 0.61], ["C", 0.9927, 0.3283, 0.6106], ["Si", 0.1667, 0.6662, 0.5683], ["Si", 0.3316, 0.999, 0.5675], ["Si", 0.1672, 0.1677, 0.5678], ["Si", 0.333, 0.4999, 0.5693], ["Si", 0.4996, 0.8329, 0.5681], ["Si", 0.4989, 0.334, 0.5679], ["Si", 0.666, 0.6663, 0.5686], ["Si", 0.8331, 0.9997, 0.5675], ["Si", 0.6664, 0.1663, 0.5672], ["Si", 0.8329, 0.4995, 0.5685], ["Si", 0.9999, 0.8336, 0.5675], ["Si", 0.9984, 0.3321, 0.5678], ["C", 0.1667, 0.5, 0.5536], ["C", 0.3333, 0.8333, 0.5536], ["C", 0.1667, 1.0, 0.5536], ["C", 0.3333, 0.3333, 0.5536], ["C", 0.5, 0.6667, 0.5536], ["C", 0.5, 0.1667, 0.5536], ["C", 0.6667, 0.5, 0.5536], ["C", 0.8333, 0.8333, 0.5536], ["C", 0.6667, 1.0, 0.5536], ["C", 0.8333, 0.3333, 0.5536], ["C", 0.0, 0.6667, 0.5536], ["C", 0.0, 0.1667, 0.5536], ["Si", 0.1667, 0.5, 0.5104], ["Si", 0.3333, 0.8333, 0.5104], ["Si", 0.1667, 1.0, 0.5104], ["Si", 0.3333, 0.3333, 0.5104], ["Si", 0.5, 0.6667, 0.5104], ["Si", 0.5, 0.1667, 0.5104], ["Si", 0.6667, 0.5, 0.5104], ["Si", 0.8333, 0.8333, 0.5104], ["Si", 0.6667, 1.0, 0.5104], ["Si", 0.8333, 0.3333, 0.5104], ["Si", 0.0, 0.6667, 0.5104], ["Si", 0.0, 0.1667, 0.5104], ["C", 0.1667, 0.6667, 0.496], ["C", 0.3333, 0.0, 0.496], ["C", 0.1667, 0.1667, 0.496], ["C", 0.3333, 0.5, 0.496], ["C", 0.5, 0.8333, 0.496], ["C", 0.5, 0.3333, 0.496], ["C", 0.6667, 0.6667, 0.496], ["C", 0.8333, 0.0, 0.496], ["C", 0.6667, 0.1667, 0.496], ["C", 0.8333, 0.5, 0.496], ["C", 0.0, 0.8333, 0.496], ["C", 0.0, 0.3333, 0.496], ["Si", 0.1667, 0.6667, 0.4529], ["Si", 0.3333, 0.0, 0.4529], ["Si", 0.1667, 0.1667, 0.4529], ["Si", 0.3333, 0.5, 0.4529], ["Si", 0.5, 0.8333, 0.4529], ["Si", 0.5, 0.3333, 0.4529], ["Si", 0.6667, 0.6667, 0.4529], ["Si", 0.8333, 0.0, 0.4529], ["Si", 0.6667, 0.1667, 0.4529], ["Si", 0.8333, 0.5, 0.4529], ["Si", 0.0, 0.8333, 0.4529], ["Si", 0.0, 0.3333, 0.4529], ["C", 1.0, 0.5, 0.4387], ["C", 0.1667, 0.8333, 0.4387], ["C", 0.0, 0.0, 0.4387], ["C", 0.1667, 0.3333, 0.4387], ["C", 0.3333, 0.6667, 0.4387], ["C", 0.3333, 0.1667, 0.4387], ["C", 0.5, 0.5, 0.4387], ["C", 0.6667, 0.8333, 0.4387], ["C", 0.5, 1.0, 0.4387], ["C", 0.6667, 0.3333, 0.4387], ["C", 0.8333, 0.6667, 0.4387], ["C", 0.8333, 0.1667, 0.4387], ["Si", 1.0, 0.5, 0.3955], ["Si", 0.1667, 0.8333, 0.3955], ["Si", 0.0, 0.0, 0.3955], ["Si", 0.1667, 0.3333, 0.3955], ["Si", 0.3333, 0.6667, 0.3955], ["Si", 0.3333, 0.1667, 0.3955], ["Si", 0.5, 0.5, 0.3955], ["Si", 0.6667, 0.8333, 0.3955], ["Si", 0.5, 1.0, 0.3955], ["Si", 0.6667, 0.3333, 0.3955], ["Si", 0.8333, 0.6667, 0.3955], ["Si", 0.8333, 0.1667, 0.3955], ["C", 0.1667, 0.6667, 0.3811], ["C", 0.3333, 0.0, 0.3811], ["C", 0.1667, 0.1667, 0.3811], ["C", 0.3333, 0.5, 0.3811], ["C", 0.5, 0.8333, 0.3811], ["C", 0.5, 0.3333, 0.3811], ["C", 0.6667, 0.6667, 0.3811], ["C", 0.8333, 0.0, 0.3811], ["C", 0.6667, 0.1667, 0.3811], ["C", 0.8333, 0.5, 0.3811], ["C", 0.0, 0.8333, 0.3811], ["C", 0.0, 0.3333, 0.3811], ["H", 0.1667, 0.6667, 0.3567], ["H", 0.3333, 0.0, 0.3567], ["H", 0.1667, 0.1667, 0.3567], ["H", 0.3333, 0.5, 0.3567], ["H", 0.5, 0.8333, 0.3567], ["H", 0.5, 0.3333, 0.3567], ["H", 0.6667, 0.6667, 0.3567], ["H", 0.8333, 0.0, 0.3567], ["H", 0.6667, 0.1667, 0.3567], ["H", 0.8333, 0.5, 0.3567], ["H", 0.0, 0.8333, 0.3567], ["H", 0.0, 0.3333, 0.3567], ["Si", 0.0077, 0.5032, 0.9984], ["Si", 0.1656, 0.8361, 1.0], ["Si", 0.0007, 0.0005, 0.0032], ["Si", 0.1726, 0.3347, 0.9983], ["Si", 0.3346, 0.6652, 0.9999], ["Si", 0.3361, 0.1743, 0.9998], ["Si", 0.5088, 0.5026, 0.0004], ["Si", 0.6699, 0.8345, 0.0012], ["Si", 0.4976, 0.9973, 0.9978], ["Si", 0.6707, 0.3339, 0.0005], ["Si", 0.8353, 0.6649, 0.0014], ["Si", 0.8377, 0.1613, 0.9981], ["C", 0.1701, 0.6705, 0.0141], ["C", 0.3349, 0.0039, 0.0128], ["C", 0.1686, 0.1686, 0.0147], ["C", 0.3382, 0.4998, 0.0135], ["C", 0.501, 0.8337, 0.0134], ["C", 0.504, 0.3344, 0.0149], ["C", 0.67, 0.6688, 0.0152], ["C", 0.8346, 0.0, 0.0161], ["C", 0.6689, 0.164, 0.0116], ["C", 0.8389, 0.4992, 0.0146], ["C", 0.0, 0.8327, 0.0151], ["C", 0.0033, 0.3327, 0.012], ["Si", 0.167, 0.6674, 0.0571], ["Si", 0.3338, 0.0008, 0.0568], ["Si", 0.1672, 0.1676, 0.0576], ["Si", 0.3342, 0.4996, 0.057], ["Si", 0.4998, 0.8334, 0.057], ["Si", 0.5004, 0.3333, 0.0576], ["Si", 0.667, 0.667, 0.0578], ["Si", 0.8333, 0.0002, 0.0582], ["Si", 0.6671, 0.1658, 0.0564], ["Si", 0.8348, 0.4997, 0.0574], ["Si", 0.9996, 0.8325, 0.0579], ["Si", 0.0004, 0.3328, 0.0564], ["C", 0.1667, 0.5, 0.0717], ["C", 0.3333, 0.8333, 0.0717], ["C", 0.1667, 1.0, 0.0717], ["C", 0.3333, 0.3333, 0.0717], ["C", 0.5, 0.6667, 0.0717], ["C", 0.5, 0.1667, 0.0717], ["C", 0.6667, 0.5, 0.0717], ["C", 0.8333, 0.8333, 0.0717], ["C", 0.6667, 1.0, 0.0717], ["C", 0.8333, 0.3333, 0.0717], ["C", 0.0, 0.6667, 0.0717], ["C", 0.0, 0.1667, 0.0717], ["Si", 0.1667, 0.5, 0.1149], ["Si", 0.3333, 0.8333, 0.1149], ["Si", 0.1667, 1.0, 0.1149], ["Si", 0.3333, 0.3333, 0.1149], ["Si", 0.5, 0.6667, 0.1149], ["Si", 0.5, 0.1667, 0.1149], ["Si", 0.6667, 0.5, 0.1149], ["Si", 0.8333, 0.8333, 0.1149], ["Si", 0.6667, 1.0, 0.1149], ["Si", 0.8333, 0.3333, 0.1149], ["Si", 0.0, 0.6667, 0.1149], ["Si", 0.0, 0.1667, 0.1149], ["C", 0.1667, 0.6667, 0.1293], ["C", 0.3333, 0.0, 0.1293], ["C", 0.1667, 0.1667, 0.1293], ["C", 0.3333, 0.5, 0.1293], ["C", 0.5, 0.8333, 0.1293], ["C", 0.5, 0.3333, 0.1293], ["C", 0.6667, 0.6667, 0.1293], ["C", 0.8333, 0.0, 0.1293], ["C", 0.6667, 0.1667, 0.1293], ["C", 0.8333, 0.5, 0.1293], ["C", 0.0, 0.8333, 0.1293], ["C", 0.0, 0.3333, 0.1293], ["Si", 0.1667, 0.6667, 0.1724], ["Si", 0.3333, 0.0, 0.1724], ["Si", 0.1667, 0.1667, 0.1724], ["Si", 0.3333, 0.5, 0.1724], ["Si", 0.5, 0.8333, 0.1724], ["Si", 0.5, 0.3333, 0.1724], ["Si", 0.6667, 0.6667, 0.1724], ["Si", 0.8333, 0.0, 0.1724], ["Si", 0.6667, 0.1667, 0.1724], ["Si", 0.8333, 0.5, 0.1724], ["Si", 0.0, 0.8333, 0.1724], ["Si", 0.0, 0.3333, 0.1724], ["C", 1.0, 0.5, 0.1866], ["C", 0.1667, 0.8333, 0.1866], ["C", 0.0, 0.0, 0.1866], ["C", 0.1667, 0.3333, 0.1866], ["C", 0.3333, 0.6667, 0.1866], ["C", 0.3333, 0.1667, 0.1866], ["C", 0.5, 0.5, 0.1866], ["C", 0.6667, 0.8333, 0.1866], ["C", 0.5, 1.0, 0.1866], ["C", 0.6667, 0.3333, 0.1866], ["C", 0.8333, 0.6667, 0.1866], ["C", 0.8333, 0.1667, 0.1866], ["Si", 1.0, 0.5, 0.2298], ["Si", 0.1667, 0.8333, 0.2298], ["Si", 0.0, 0.0, 0.2298], ["Si", 0.1667, 0.3333, 0.2298], ["Si", 0.3333, 0.6667, 0.2298], ["Si", 0.3333, 0.1667, 0.2298], ["Si", 0.5, 0.5, 0.2298], ["Si", 0.6667, 0.8333, 0.2298], ["Si", 0.5, 1.0, 0.2298], ["Si", 0.6667, 0.3333, 0.2298], ["Si", 0.8333, 0.6667, 0.2298], ["Si", 0.8333, 0.1667, 0.2298], ["C", 0.1667, 0.6667, 0.2442], ["C", 0.3333, 0.0, 0.2442], ["C", 0.1667, 0.1667, 0.2442], ["C", 0.3333, 0.5, 0.2442], ["C", 0.5, 0.8333, 0.2442], ["C", 0.5, 0.3333, 0.2442], ["C", 0.6667, 0.6667, 0.2442], ["C", 0.8333, 0.0, 0.2442], ["C", 0.6667, 0.1667, 0.2442], ["C", 0.8333, 0.5, 0.2442], ["C", 0.0, 0.8333, 0.2442], ["C", 0.0, 0.3333, 0.2442], ["H", 0.1667, 0.6667, 0.2686], ["H", 0.3333, 0.0, 0.2686], ["H", 0.1667, 0.1667, 0.2686], ["H", 0.3333, 0.5, 0.2686], ["H", 0.5, 0.8333, 0.2686], ["H", 0.5, 0.3333, 0.2686], ["H", 0.6667, 0.6667, 0.2686], ["H", 0.8333, 0.0, 0.2686], ["H", 0.6667, 0.1667, 0.2686], ["H", 0.8333, 0.5, 0.2686], ["H", 0.0, 0.8333, 0.2686], ["H", 0.0, 0.3333, 0.2686], ["O", 0.3883, 0.3935, 0.9135], ["O", 0.4278, 0.4211, 0.8514], ["O", 0.8001, 0.1359, 0.662], ["O", 0.8697, 0.8628, 0.9244], ["O", 0.1593, 0.1619, 0.7122], ["O", 0.1803, 0.9567, 0.8598], ["O", 0.3309, 0.2, 0.9627], ["O", 0.3086, 0.7488, 0.7268], ["O", 0.146, 0.1381, 0.9186], ["O", 0.3116, 0.7916, 0.9168], ["O", 0.1594, 0.8078, 0.7667], ["Si", 0.561, 0.0577, 0.7318], ["O", 0.7423, 0.3701, 0.7061], ["O", 0.7076, 0.4972, 0.9132], ["O", 0.3423, 0.1559, 0.6622], ["Si", 0.2514, 0.2803, 0.738], ["Si", 0.3216, 0.998, 0.84], ["O", 0.1755, 0.246, 0.8198], ["Si", 0.2721, 0.2768, 0.9375], ["O", 0.4546, 0.9675, 0.7591], ["O", 0.9622, 0.6341, 0.7086], ["Si", 0.7142, 0.0497, 0.821], ["O", 0.6079, 0.9712, 0.708], ["O", 0.4588, 0.1546, 0.8483], ["Si", 0.0641, 0.3992, 0.6857], ["Si", 0.6061, 0.2554, 0.8285], ["O", 0.9474, 0.3127, 0.7125], ["Si", 0.7841, 0.8495, 0.8926], ["O", 0.5967, 0.8811, 0.8152], ["Nb", 0.8345, 0.4681, 0.8869], ["Si", 0.9989, 0.7596, 0.6843], ["O", 0.2768, 0.0136, 0.8053], ["Si", 0.424, 0.7781, 0.8233], ["O", 0.7133, 0.1746, 0.7474], ["O", 0.0328, 0.5145, 0.9617], ["Si", 0.4834, 0.1499, 0.6752], ["O", 0.9893, 0.9989, 0.9656], ["Si", 0.0088, 0.816, 0.8588], ["Si", 0.682, 0.5004, 0.9495], ["O", 0.4829, 0.1292, 0.7116], ["Si", 0.02, 0.0289, 0.6971], ["O", 0.2068, 0.4988, 0.7055], ["O", 0.8552, 0.6939, 0.6624], ["Nb", 0.1868, 0.6005, 0.9294], ["O", 0.3231, 0.6505, 0.9631], ["O", 0.2565, 0.5222, 0.9004], ["Si", 0.7206, 0.107, 0.8923], ["Nb", 0.1176, 0.9484, 0.9293], ["O", 0.4919, 0.6628, 0.7091], ["O", 0.514, 0.5009, 0.6662], ["Si", 0.1179, 0.892, 0.7923], ["O", 0.6723, 0.3533, 0.9633], ["O", 0.6818, 0.5744, 0.7188], ["O", 0.8214, 0.6433, 0.9642], ["O", 0.7431, 0.0726, 0.8574], ["O", 0.4825, 0.9854, 0.9605], ["O", 0.6203, 0.2908, 0.66], ["Si", 0.8036, 0.5263, 0.7226], ["O", 0.4029, 0.6538, 0.8476], ["O", 0.7801, 0.0008, 0.9085], ["O", 0.1178, 0.2945, 0.7558], ["O", 0.3981, 0.3953, 0.7212], ["O", 0.3407, 0.6942, 0.6649], ["O", 0.6527, 0.1534, 0.8103], ["O", 0.1919, 0.3393, 0.9605], ["Si", 0.4199, 0.9611, 0.9258], ["O", 0.4356, 0.5177, 0.79], ["O", 0.8666, 0.1001, 0.803], ["O", 0.8064, 0.2736, 0.9009], ["O", 0.1457, 0.8435, 0.9628], ["Nb", 0.0556, 0.1573, 0.7883], ["O", 0.6886, 0.8492, 0.964], ["O", 0.3196, 0.0314, 0.9197], ["O", 0.9042, 0.636, 0.8632], ["Nb", 0.3949, 0.3578, 0.8065], ["Si", 0.7362, 0.9947, 0.685], ["O", 0.3365, 0.7278, 0.7906], ["O", 0.5682, 0.3471, 0.8046], ["O", 0.0147, 0.0174, 0.6604], ["O", 0.8683, 0.0168, 0.707], ["O", 0.5407, 0.5059, 0.9631], ["Si", 0.8351, 0.9763, 0.9472], ["O", 0.0404, 0.9791, 0.7776], ["O", 0.4847, 0.0103, 0.6601], ["O", 0.0092, 0.4832, 0.6629], ["Si", 0.8241, 0.3251, 0.7317], ["O", 0.0481, 0.8144, 0.9], ["O", 0.8895, 0.8759, 0.8642], ["Si", 0.342, 0.6604, 0.7013], ["O", 0.0194, 0.5447, 0.9036], ["O", 0.0213, 0.8859, 0.7075], ["Nb", 0.4291, 0.5428, 0.8805], ["O", 0.14, 0.814, 0.6625], ["O", 0.3683, 0.8755, 0.8411], ["Si", 0.5254, 0.5326, 0.7031], ["O", 0.5535, 0.0271, 0.9022], ["O", 0.8538, 0.4662, 0.7531], ["O", 0.8427, 0.1273, 0.9612], ["O", 0.7309, 0.3593, 0.8517], ["O", 0.0152, 0.7982, 0.82], ["O", 0.6216, 0.7116, 0.8901], ["Si", 0.3109, 0.8074, 0.7613], ["O", 0.6779, 0.8539, 0.6628], ["O", 0.1201, 0.3141, 0.6631], ["O", 0.2974, 0.2296, 0.7691]]}, "definitions": "The barrier for holes is the channel's valence edge less the insulator's, and that for electrons is the insulator's conduction edge less the channel's. By our own rule, the glass's valence edge passes over one filled level for every 20 anions, which in oxides usually puts it 0.2 to 0.7 eV under the highest, and with nitrogen can put it further. Its conduction edge passes over up to as many empty levels that are spread over fewer than ten atoms.", "run_times": ["r²SCAN and HSE06 on the channel's crystal (8 atoms): 8 s on 16 vCPUs (Intel Xeon).", "melt, quench and vibrations of the glass with PET-MAD, 6 runs (124 atoms): 2,899 to 3,081 s each on 4 vCPUs (AMD EPYC).", "r²SCAN relaxation of the glass in the DFT code, 6 runs (124 atoms): 140 to 520 s each on 16 vCPUs (AMD EPYC, Intel Xeon).", "levels of the glass in the DFT code, once with HSE06 and twice with dielectric-dependent PBE0, 6 runs (124 atoms): 265 to 949 s each on 16 vCPUs (AMD EPYC, Intel Xeon).", "melt and quench of the insulator on the channel with PET-MAD, 10 runs (273 atoms): 760 to 2,359 s each on 16 vCPUs (AMD EPYC, Intel Xeon).", "r²SCAN relaxation of the stack in the DFT code, 10 runs (369 atoms): 163 to 709 s each on 16 vCPUs (AMD EPYC, Intel Xeon)."]}